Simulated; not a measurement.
{"formula": "Sn3WO6", "space_group": "C2/c", "property": "pair of antisites", "of": {"defect": "Sn and W on each other's sites", "ends_as": "another defect, in which an exchanged atom lies far from the site that it was given", "charge": 0}, "method": {"name": "r²SCAN+rVV10 supercell, relaxed in a fixed cell", "program": "dft", "known_error": "It wasn't checked against measurement; in our tests larger cells changed it by up to 0.52 eV, and may change it by more where the two atoms aren't neighbours or leave their sites."}, "notes": ["Two nearby atoms of unlike elements, from among Sn and W, were exchanged in a supercell of 120 atoms that repeats every 12.7 Å, and all atoms were relaxed in the fixed cell.", "Only the neutral defect was calculated, though in a crystal with a gap a charged one may cost less.", "An element's sites are numbered in the order in which the structure lists them.", "The values leave out spin–orbit coupling.", "The remaining notes are on the crystal's structure and ground state.", "The gap in r²SCAN+rVV10 is typically 20 to 30% too narrow, by our tests."], "caution": "Some of these results are doubtful; see the notes after them.", "values": {"energy_to_exchange_two_nearby_atoms_eV": 3.28}, "structure": {"cell": {"a": 12.684, "b": 8.04, "c": 13.693, "beta": 111.49}, "sites": [["Sn", "8f", 0.0733, 0.1262, 0.1171], ["Sn", "8f", 0.1624, 0.4364, 0.3721], ["Sn", "8f", 0.1668, 0.1494, 0.8844], ["W", "8f", 0.0792, 0.3689, 0.5913], ["O", "8f", 0.0441, 0.1453, 0.5432], ["O", "8f", 0.0455, 0.4004, 0.0796], ["O", "8f", 0.0634, 0.3568, 0.8799], ["O", "8f", 0.1707, 0.3417, 0.722], ["O", "8f", 0.1869, 0.3926, 0.5307], ["O", "8f", 0.2101, 0.1407, 0.0596]], "relaxed_in": "r²SCAN+rVV10", "starting_structure": "a calculated one from the Materials Project"}, "ground_state": {"method": "r²SCAN+rVV10", "program": "dft", "energy_above_hull_meV_per_atom": 35, "magnetic_order": "none"}, "notes_on_the_results": {"notes": ["The cheapest pair is Sn2–W (3.92 Å), whose exchange takes 3.28 eV.", "The exchanged W ends 1.2 Å from the site that it was given, so the energy is that of what the swap turns into, and not of a plain pair of antisites. The distances that shorten by 0.4 Å or more, to under 3.6 Å, are 1 O–W from 2.75 to 1.80 Å, 1 Sn–W from 3.33 to 2.90 Å, 1 O–Sn from 2.74 to 2.16 Å, 2 O–Sn from 2.73 to 2.30 Å, 1 Sn–Sn from 3.76 to 3.29 Å, 2 O–Sn from 2.96 to 2.53 Å and 7 more, which may include new bonds. In all, 1 W, 1 Sn and 1 O move by 0.7 to 1.2 Å.", "The crystal's gap in r²SCAN+rVV10 is 2.09 eV, and the swap leaves 2.0 electrons in it, about 0.5 eV above the valence band.", "A learned potential (PET-OMat) finds the crystal itself ready to distort, which may be its own error, so DFT started from the undistorted crystal. Other minima weren't looked for, and one may be lower. Also relaxed: Sn2–W (3.57 Å), 0.74 eV higher; Sn3–W (3.85 Å), 0.78 eV higher; Sn3–W (4.15 Å), 0.80 eV higher; Sn2–W (3.98 Å), 0.85 eV higher; Sn1–W (3.41 Å), 0.85 eV higher; Sn2–W (3.64 Å), 0.87 eV higher; Sn3–W (3.70 Å), 1.17 eV higher."]}, "run_times": {"this_property": ["The learned potential PET-OMat, relaxations of a supercell with an antisite pair (120 atoms, 8 defect positions): 2.8 min on 16 vCPUs (AMD EPYC).", "r²SCAN+rVV10 relaxation in a fixed cell, 9 runs (120 atoms, 5 k-points): from 2.0 min (8 steps) to 7.8 min (17 steps) on 16 vCPUs, summing to 35 min.", "r²SCAN+rVV10 single point, 16 runs: from 9 s (40 atoms, 15 k-points) to 3.1 min (120 atoms, 5 k-points, spin-polarised) on 16 vCPUs, summing to 29 min.", "Together these used 18 vCPU-hours.", "Its runs, timed or not, include those on the perfect crystal."]}}